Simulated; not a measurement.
{"formula": "CaSe", "space_group": "Fm-3m", "property": "relaxed structure and ground state", "method": {"name": "r²SCAN", "program": "ABINIT 10.8.3", "in_general": "The crystal is relaxed with density functional theory in ABINIT, a plane-wave PAW code, using r²SCAN, a meta-GGA functional, with spin. DFT starts from a learned potential's guess (PET-MAD or PET-OMat) where that lies near the starting structure, and from the starting structure too where the guess goes far. A few collinear magnetic orders are tried wherever a moment survives, and the relaxation keeps the starting symmetry unless such an order lowers it. All this is at 0 K, for perfectly ordered crystals, without zero-point energy, spin–orbit coupling, a Hubbard U or long-range dispersion forces. ABINIT's PAW files are the JTH set, which was made with PBE."}, "structure": {"cell": {"a": 5.935}, "sites": [["Ca", "4a", 0, 0, 0], ["Se", "4b", 0.5, 0.5, 0.5]], "relaxed_in": "r²SCAN", "starting_structure": "a measured one from the Crystallography Open Database", "before_relaxation": {"space_group": "Fm-3m", "cell": {"a": 5.91}, "sites": [["Ca", "4a", 0, 0, 0], ["Se", "4b", 0.5, 0.5, 0.5]]}}, "values": {"volume_Å3_per_atom": 26.13, "density_g_per_cm3": 3.78, "formation_energy_eV_per_atom": -2.324, "band_gap_eV": 2.51, "least_direct_gap_eV": 3.45, "magnetic_order": "none"}, "measured": ["Measured at an unlisted temperature: a = 5.910 Å (Wyckoff, Crystal Structures, volume 1, 1963; COD 9008607). That cell is probably in the old kX units, and so may be 0.2% too short. The relaxed volume is 1.3% larger."], "notes_on_the_results": {"notes": ["Relaxed CaSe: space group Fm-3m, 2 atoms in the primitive cell, 26.13 Å³ per atom, 3.78 g/cm³", "Neighbours: Ca has 6 Se at 2.97 Å [CaSe₆ octahedron]. Se has 6 Ca at 2.97 Å.", "Formation energy: −2.324 eV per atom, from fcc Ca (space group Fm-3m) and trigonal Se (space group P3_121).", "Magnetism: no moments survive from a start with parallel spins.", "Band gap (r²SCAN): 2.51 eV, indirect, from Γ to X. The least direct gap is 3.45 eV, at X."]}, "run_times": {"this_calculation": ["The learned potential PET-MAD, first guess at the structure, which DFT may not use (2 atoms): 12 s on 4 vCPUs (Intel Xeon).", "ABINIT, r²SCAN single point, 2 runs (2 atoms): 20 s (7×7×7 k-mesh) and 58 s (5×5×5 k-mesh, spin-polarised, light settings) on 16 vCPUs.", "The learned potential PET-OMat, finite-difference Hessian to precondition DFT's relaxation (2 atoms): 8 s on 4 vCPUs (AMD EPYC).", "ABINIT, r²SCAN relaxation (2 atoms, 5×5×5 k-mesh, 3 steps): 50 s on 16 vCPUs (Intel Xeon).", "ABINIT, r²SCAN single point with band energies (2 atoms, 6×6×6 k-mesh, bands at 52 k-points): 26 s on 16 vCPUs (Intel Xeon).", "Together these used 42 vCPU-minutes."]}}